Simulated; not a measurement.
{"formula": "BaCeAlS4", "space_group": "P2_1/m", "property": "Bader charges", "method": {"name": "r²SCAN+rVV10, with Bader's analysis of the density", "program": "our DFT code", "known_error": "In our tests on over 100 crystals, our DFT code's and VASP's mean charges of an element differed by 0.01 e in the median, and by about 0.3 e at most, in perchlorates, where our DFT code's match a calculation with all the electrons."}, "notes": ["A Bader charge is not an oxidation state: in a salt it's usually smaller, and in an alloy it also counts how the atoms share the space.", "Our own script averages the atoms' charges, and gives any maximum of the density on a bond between two like atoms of a non-metal or metalloid to those atoms.", "The remaining notes are on the crystal's structure and ground state.", "r²SCAN leaves the 4f electron of trivalent Ce at the Fermi level, which can make an insulator a metal. A partly filled 4f shell has several states in r²SCAN, and a calculation can end in one that is up to 0.1 eV per atom above the lowest.", "r²SCAN+rVV10 can choose the wrong magnetic order, or give one to a crystal that really has none."], "caution": "The crystal's structure or ground state is in some doubt; see the notes after the results.", "structure": {"cell": {"a": 6.617, "b": 6.629, "c": 8.496, "beta": 108}, "sites": [["Ba", "2e", 0.2355, 0.25, 0.4339], ["Ce", "2e", 0.2727, 0.25, 0.9467], ["Al", "2e", 0.7242, 0.25, 0.8142], ["S", "2e", 0.9197, 0.25, 0.643], ["S", "2e", 0.9227, 0.25, 0.0782], ["S", "4f", 0.4948, 0.5061, 0.7677]], "relaxed_in": "r²SCAN+rVV10", "starting_structure": "a calculated one from the Alexandria database"}, "values": {"mean_charges_e": {"Ba": 1.53, "Ce": 1.92, "Al": 2.35, "S": -1.45}, "mean_basin_volumes_Å3": {"Ba": 26.8, "Ce": 20.3, "Al": 4.7, "S": 31.3}}, "ground_state": {"method": "r²SCAN+rVV10", "program": "our DFT code", "energy_above_hull_meV_per_atom": 11, "magnetic_order": "antiferromagnetic"}, "notes_on_the_results": {"notes": ["The remaining notes are on the crystal's structure and ground state.", "Beside the open 4f shell of trivalent Ce, the gap in r²SCAN+rVV10 usually opens at the 4f levels, and one of this size was typically a third of HSE06's in our tests."]}, "run_times": {"this_property": ["Our DFT code, r²SCAN+rVV10 single point with Bader charges (28 atoms, 63 k-points, spin-polarised): 14 min on 16 vCPUs (Intel Xeon)."]}}